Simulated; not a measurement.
{"formula": "Ca2Au2Bi", "space_group": "P4/mbm", "property": "orbital make-up of the electronic states", "method": {"name": "r²SCAN+rVV10, with Löwdin's projections of the states", "program": "our DFT code", "known_error": "In our tests on 61 crystals, our DFT code and VASP agreed within 0.05 eV on a centre and 1 point on a share nine times in ten, but another choice of orbitals often changes a share by 10 to 60% of itself, and typically moves a centre by 0.1 eV, or by 0.3 for an early metal's d and 0.7 for a metal's p."}, "notes": ["Our DFT code projects the states on free atoms' orbitals, made orthogonal by Löwdin's method, and our own script averages over energy, so counts and shares are approximate.", "A shell's centre is the mean energy of the middle 80% of its filled states, over all its element's atoms, and its marks are the means around their 10% and 90% points. Its count includes its share of the bonds, so a formally empty shell has one too.", "Energies are from the Fermi level, and states are counted down to −12 eV, or −17 for Bi 6s and Bi 6p. A shell may have gaps between its marks, so its centre is a mean and needn't be a level. Weight in a distant band can pull a mark far out, and the centre too.", "Densities of states are of both spins, and are converged to about 5%, except beside narrow peaks and in dips. Those at the Fermi level are averaged over about 0.1 eV, so beside a steep edge they take in its tail.", "The rest of the states lies in shells that aren't named, such as most elements' outer s, or in no orbital, as between the atoms. Most metals' empty p shells aren't projected on, so their neighbours' counts and shares take in part of that weight.", "The empty d shell of Ca is projected on for the shares, and not for the counts.", "The d shell of Ca is wide enough to take in part of the neighbours' states, so its weight at the Fermi level can be too high.", "These states are calculated without spin–orbit coupling, which would split Au 5d and Bi 6p."], "structure": {"cell": {"a": 8.211, "c": 3.642}, "sites": [["Ca", "4g", 0.174, 0.674, 0], ["Au", "4h", 0.3799, 0.8799, 0.5], ["Bi", "2b", 0, 0, 0.5]], "relaxed_in": "r²SCAN+rVV10", "starting_structure": "a calculated one from the Alexandria database"}, "values": {"filled_shells": {"Au 5d": {"electrons_per_atom": 9.8, "centre_eV": -4.74, "lower_mark_eV": -5.6, "upper_mark_eV": -3.8}, "Bi 6s": {"electrons_per_atom": 1.9, "centre_eV": -10.95, "lower_mark_eV": -11.6, "upper_mark_eV": -6.8}, "Bi 6p": {"electrons_per_atom": 4.0, "centre_eV": -2.5, "lower_mark_eV": -5.2, "upper_mark_eV": -0.6}}, "states_at_the_fermi_level_per_eV_per_atom": 0.31, "mean_states_per_eV_per_atom_in_ranges_from_the_fermi_level": {"−1.5 to 0 eV": 0.36, "−0.3 to 0 eV": 0.35, "0 to 0.3 eV": 0.31, "0 to 1.5 eV": 0.42}, "shares_at_the_fermi_level_percent": {"Ca 3d": 30, "Bi 6p": 30, "Au 5d": 4, "Bi 6s": 2, "the rest": 34}, "states_at_the_fermi_level_per_eV_per_atom_of_its_element": {"Ca 3d": 0.23, "Au 5d": 0.03, "Bi 6s": 0.029, "Bi 6p": 0.47}}, "ground_state": {"method": "r²SCAN+rVV10", "program": "our DFT code", "energy_above_hull_meV_per_atom": 41, "magnetic_order": "none"}, "notes_on_the_results": {"notes": ["Within 1.5 eV of the Fermi level the density of states, per eV and atom and averaged over about 0.1 eV, is highest (0.55) at +1.05 eV. Within 1.5 eV of the Fermi level it is lowest (0.31) at +0.05 eV.", "The remaining notes are on the crystal's structure and ground state.", "Another structure of this formula, one from OQMD in space group Cmmm, lies 41 meV per atom below the crystal."]}, "run_times": {"this_property": ["Our DFT code, r²SCAN+rVV10 single point with density of states, 2 runs (10 atoms, 250 k-points, 1,152-point k-mesh for the density of states): 17 to 23 s each on 16 vCPUs (AMD EPYC).", "Of these, the runs added for the analysis of the shells (methods run: r²SCAN+rVV10) used 6.1 vCPU-minutes.", "Of these, the runs added for the analysis of the Fermi level (methods run: r²SCAN+rVV10) used 4.5 vCPU-minutes.", "A calculation may also rest on runs that weren't added for it."]}}